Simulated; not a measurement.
{"formula": "Rb4CePm3S8", "space_group": "R-3m", "property": "magnetic ground state among collinear orders", "method": {"name": "r²SCAN+rVV10", "program": "our DFT code", "known_error": "On compounds of Ce, Yb and the actinides in our tests, it told rightly whether a magnet has a net moment or is an antiferromagnet in 29 of 41, and gave moments to 30 of 43 that have no magnetic order. Its competing phases and elements may have used any of our builds. Put on one zero, their energies agreed within 0.13 meV per atom in nine of ten, but about one magnetic run in fifty ended in another state."}, "notes": ["The moments are spins alone, and a site's is that within a sphere whose radius is about 0.4 of its atom's shortest bond.", "Pm is calculated as trivalent, with its 4f electrons held in the core, so their moment and levels are left out. Its PAW file is pslibrary's, regenerated with an added f projector that was set by agreement with VASP.", "r²SCAN leaves the 4f electron of trivalent Ce at the Fermi level, which can make an insulator a metal. A partly filled 4f shell has several states in r²SCAN, and a calculation can end in one that is up to 0.1 eV per atom above the lowest.", "Beside the open 4f shell of trivalent Ce, Eu or Yb, the gap in r²SCAN+rVV10 usually opens at the 4f levels, and was 4 to 8 times too narrow in our tests on five oxides.", "The moment on Ce is the spin alone, without the orbital moment, which opposes the spin and is usually larger."], "caution": "Some of these results are doubtful; see the notes after them.", "structure": {"cell": {"a": 8.361, "c": 22.866}, "sites": [["Rb", "3a", 0, 0, 0], ["Rb", "9e", 0.5, 0, 0], ["Ce", "3b", 0, 0, 0.5], ["Pm", "9d", 0.5, 0, 0.5], ["S", "6c", 0, 0, 0.2329], ["S", "18h", 0.1653, 0.8347, 0.1003]], "relaxed_in": "r²SCAN+rVV10", "starting_structure": "a calculated one from the Alexandria database"}, "values": {"magnetic_order_without_the_4f_moments_of_Pm": "ferromagnetic", "kind_of_order_is_decided_in_this_method": false, "net_moment_without_the_4f_moments_of_Pm_μB_per_formula_unit": 1.0, "magnetisation_without_the_4f_moments_of_Pm_T": 0.025, "site_moments_without_the_4f_moments_of_Pm_μB": {"Ce": 0.99}, "list_of_orders": [{"order": "spins opposed in 2/3 of the Ce–Ce pairs at 8.36 Å and 1/3 at 9.02 Å", "energy_meV_per_magnetic_atom": -0.6}, {"order": "spins opposed in 2/3 of the Ce–Ce pairs at 8.36 Å and 2/3 at 9.02 Å", "energy_meV_per_magnetic_atom": -0.6}, {"order": "spins opposed in none of the Ce–Ce pairs at 8.36 Å and all at 9.02 Å", "energy_meV_per_magnetic_atom": 0.0}, {"order": "parallel spins", "energy_meV_per_magnetic_atom": 0}]}, "ground_state": {"method": "r²SCAN+rVV10", "program": "our DFT code", "energy_above_hull_meV_per_atom": 0}, "notes_on_the_results": {"notes": ["By their coarse meshes of k-points, the list's energies can be several meV off.", "The magnetic order is undecided, since the lowest states are too close to rank with confidence. One of them has opposed spins and no net moment, and the values are for another. The spins lie 8.4 Å or more apart and hardly couple, so they would be paramagnetic at all but the lowest temperatures.", "This is the lowest state found from five collinear starts. The list's distances and energies, per Ce, are from rougher runs with fewer k-points, on the structure relaxed from parallel spins. With the full k-points, and relaxed only where that promised a gain, the best other state lies 0.5 meV per Ce higher. The list leaves out the state without moments, which lies at +655."]}}